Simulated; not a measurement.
{"material": "amorphous Hf₅₈Al₄₂ oxide", "family": "optical oxide films and glasses", "design": {"base": "Hf", "second": "Al", "second_percent": 42, "third": null, "third_percent": 0, "fourth": null, "fourth_percent": 0}, "nominal_atomic_percent": {"Al": 15.05, "Hf": 20.79, "O": 64.16}, "method": "The learned potential PET-MAD-S 1.6 cooled 6 melts of about 101 atoms (starting temperature 4000 to 4400 K) at 87 to 97 K/ps, with its pressure corrected to DFT's, to 45% of their starting temperature, and then to 300 K in a few ps. r²SCAN+rVV10 then relaxed each glass's atoms and volume at 0 K. Springs kept the hot anions from pairing. So fast a quench leaves more disorder than a real glass has, and the composition may really crystallise or unmix. VASP then calculated the cells in r²SCAN+rVV10 at one k-point, without spin. A cell counts as relaxed if no force is over 0.15 eV/Å. A learned potential proposes how the ions follow a strain or a field, and directions in which it slides are pinned. That can leave one cell's modulus a fifth too high. The moduli are Voigt's averages, an upper bound. Neighbours are counted within 1.32 times the cation's usual distance to its three nearest anions, and their means are over the cations. The mean bond length averages each kind of bond's median. The formation energy is from the elements' crystals and molecules, whose runs had their own cutoff and k-meshes, with no correction. The electrons' responses are plain r²SCAN's. The spectrum is of independent electrons on a finer mesh, with the empty bands raised by HSE06's shift. Tauc's line is fitted where α is 30,000 to 200,000 per cm, and no gap is given where it ends well below the cells' lowest transitions. The index is at 633 nm, from ε∞ in a finite field, with that spectrum's dispersion.", "check_against_measurements": {"summary": "Against measurements on dense films and bulk glasses of oxides and oxynitrides, this method's mean error, and its root-mean-square error in a change, were: density 1% low and 5% (45 cases); Young's modulus 18% low and 21% (29 cases); index 1% high and 3% (34 cases); dielectric constant κ 3% low and 37% (76 cases); Tauc gap 13% low and 23% (31 cases, and 1 with no value). Over amorphous materials of all sorts, they were 1% high and 2% for 50 bond lengths, and 1% high and 13% for 53 coordination numbers. No formation energy or thermal conductivity was compared.", "properties": {"density": {"bar": "met", "least_change_taken_as_resolved": "12%"}, "Young's modulus": {"bar": "missed, with an error in a change of 21% (23% among films), against a bar of 11% and 64% for predicting no change", "least_change_taken_as_resolved": "26%"}, "refractive index": {"bar": "missed, with an error in a change of 4.1% among films, against a bar of 3.5% and 19% for predicting no change", "least_change_taken_as_resolved": "7%"}, "dielectric constant κ": {"bar": "missed, with an error in a change of 37% (45% among films), against a bar of 15% and 90% for predicting no change", "least_change_taken_as_resolved": "57%"}, "Tauc gap": {"bar": "missed, with an error in a change of 23%, against a bar of 9% and 39% for predicting no change", "least_change_taken_as_resolved": "26%"}, "mean bond length": {"bar": "missed, with an error in a change of 2.7% among films, against a bar of 2% and 22% for predicting no change", "least_change_taken_as_resolved": "4%"}, "mean coordination number": {"bar": "missed, with an error in a change of 13% (15% among films), against a bar of 10% and 69% for predicting no change", "least_change_taken_as_resolved": "17%"}}}, "density_g_per_cm3": {"mean": 7.508, "standard_error": 0.099, "cells": 6}, "youngs_modulus_gpa": {"mean": 155.589, "standard_error": 5.632, "cells": 6}, "refractive_index": {"mean": 1.969, "standard_error": 0.015, "cells": 4}, "static_dielectric_constant": {"mean": 16.113, "standard_error": 0.731, "cells": 4}, "tauc_gap_ev": {"mean": 5.729, "standard_error": 0.054, "cells": 4}, "mean_coordination": {"mean": 5.826, "standard_error": 0.075, "cells": 6}, "mean_bond_length_angstrom": {"mean": 2.012, "standard_error": 0.007, "cells": 6}, "formation_energy_ev_per_atom": {"mean": -3.533, "standard_error": 0.005, "cells": 6}, "reuss_lower_bound_on_youngs_modulus_gpa": 132.477, "neighbours": {"Al": {"O": {"number": 4.837, "median_distance_angstrom": 1.823}}, "Hf": {"O": {"number": 6.548, "median_distance_angstrom": 2.114}}, "O": {"Al": {"number": 1.141, "median_distance_angstrom": 1.823}, "Hf": {"number": 2.115, "median_distance_angstrom": 2.114}}}, "spectrum": {"note": "Near and below the gap it includes the defect states that so fast a quench leaves.", "photon_energy_ev": [4.7, 5.2, 5.7, 6.2, 6.7, 7.2, 7.7, 8.2, 8.7], "epsilon_2": [0.0, 0.0, 0.033, 0.267, 0.988, 2.17, 3.327, 3.984, 4.252]}, "notes_on_the_results": {"remarks": ["HSE06's highest filled and lowest empty levels at Γ, which may be a defect's, lie 5.56, 5.78, 5.43, 5.49 eV apart in the cells. It puts the six levels on each side of the gap 1.14 eV further apart, on average, than r²SCAN does.", "Tauc's line is fitted to the cells' mean r²SCAN spectrum of independent electrons, raised by that much, where α is 30,000 to 200,000 cm⁻¹. α first reaches 10,000 cm⁻¹ at 5.85 eV and 100,000 cm⁻¹ at 6.60 eV.", "The cells' own indices are 1.959, 1.961, 1.942, 2.012, and those cells' mean density is 7.538 g/cm³."]}, "run_times": ["melt and quench on the learned potential PET-MAD-S 1.6 (with VASP's single points, to correct its pressure), 4 runs (98 to 103 atoms): 2,919 to 6,478 s each on 4 vCPUs (AMD EPYC, Intel Xeon).", "r²SCAN+rVV10 relaxation in VASP, 6 runs (98 to 103 atoms): 214 to 1,431 s each on 16 vCPUs (AMD EPYC, Intel Xeon).", "r²SCAN response to a field in VASP, 4 runs (98 to 103 atoms): 679 to 1,940 s each on 16 vCPUs (AMD EPYC).", "r²SCAN+rVV10 force constants in VASP, 4 runs (98 to 103 atoms): 515 to 835 s each on 16 vCPUs (AMD EPYC, Intel Xeon).", "r²SCAN+rVV10 elastic constants in VASP, 6 runs (98 to 103 atoms): 656 to 1,142 s each on 16 vCPUs (AMD EPYC, Intel Xeon).", "HSE06 levels in VASP, 4 runs (98 to 103 atoms): 139 to 243 s each on 16 vCPUs (AMD EPYC, Intel Xeon).", "r²SCAN optical spectrum in VASP, 4 runs (98 to 103 atoms): 424 to 606 s each on 16 vCPUs (AMD EPYC, Intel Xeon).", "melt and quench on the learned potential PET-MAD-S 1.6, 2 runs (103 atoms): 4,311 to 4,903 s each on 4 vCPUs (Intel Xeon)."]}